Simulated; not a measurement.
{"formula": "K3Ce3NpS8", "space_group": "R-3m", "property": "a calculation that gave no result", "of": {"calculation": "an absorption spectrum", "settings": {"gap": "HSE06", "wavelength": 589, "thickness": 500}}, "method": {"name": "an absorption spectrum, for the crystal as relaxed in r²SCAN+rVV10", "program": "dft"}, "notes": ["The remaining notes are on the crystal's structure and ground state.", "r²SCAN leaves the 4f electron of trivalent Ce at the Fermi level, which can make an insulator a metal. A partly filled 4f shell has several states in r²SCAN, and a calculation can end in one that is up to 0.1 eV per atom above the lowest.", "A partly filled 5f shell has several states in r²SCAN, and a calculation can end in one that is up to 0.1 eV per atom above the lowest, with another gap and another ranking of the magnetic orders.", "The ground state's moments on neptunium are the spins alone, without the orbital moments that spin–orbit coupling brings. The real moments on neptunium, and their order, may be quite different, or they may vanish.", "Beside the open 4f shell of trivalent Ce, Eu or Yb, the gap in r²SCAN+rVV10 usually opens at the 4f levels, and was 4 to 8 times too narrow in our tests on five oxides.", "r²SCAN+rVV10 can choose the wrong magnetic order, or give one to a crystal that really has none."], "structure": {"cell": {"a": 8.34, "c": 21.932}, "sites": [["K", "9d", 0.5, 0, 0.5], ["Ce", "9e", 0.5, 0, 0], ["Np", "3a", 0, 0, 0], ["S", "6c", 0, 0, 0.2636], ["S", "18h", 0.1592, 0.8408, 0.0666]], "relaxed_in": "r²SCAN+rVV10", "starting_structure": "a calculated one from the Alexandria database"}, "ground_state": {"method": "r²SCAN+rVV10", "program": "dft", "energy_above_hull_meV_per_atom": 26, "magnetic_order": "ferromagnetic"}, "notes_on_the_results": {"notes": ["It stopped with an error."]}, "run_times": {"this_calculation": ["The DFT code, check of an input that wasn't run, unfinished: 1 s on 16 vCPUs (Intel Xeon)."]}}